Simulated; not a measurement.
{"formula": "Ag2PdO2", "space_group": "Immm", "property": "point defect", "of": {"defect": "Pd vacancy"}, "method": {"name": "r²SCAN supercell at one k-point, searched from several starting structures in PBEsol, corrected for its size, and set against HSE06's band edges", "program": "VASP 6.6.1, with our DFT code for the band edges and the permittivity, and pydefect 0.10.1 for the correction"}, "notes": ["Charges from +2 to −2 were calculated, in a supercell of 60 atoms whose images lie 9.6 Å apart. There, at one mean-value k-point, away from Γ, VASP relaxed 17 defect structures with PBEsol, and then, with r²SCAN, the best at each charge that the defect held. A relaxation stops, often at its first step in the second functional, once it is predicted to gain under 4 meV more in the first or 8 meV in the second, and that gain is counted. One that runs out of steps may have up to 50 meV left. The size correction (after Kumagai and Oba) uses a static permittivity of 11 to 40 by axis.", "The remaining notes are on the crystal's structure and ground state.", "r²SCAN puts Cu's and Ag's filled d levels too high, so such a compound's gap is typically 0.8 to 1.5 eV too narrow, and can close."], "caution": "Some of these results are doubtful; see the notes after them.", "values": {"stable_charges": null, "transition_levels": null, "formation_energy_with_fermi_level_at_valence_band_top_eV": null, "formation_energy_with_fermi_level_in_mid_gap_eV": null}, "structure": {"cell": {"a": 3.01, "b": 4.554, "c": 9.938}, "sites": [["Ag", "4i", 0, 0, 0.3576], ["Pd", "2a", 0, 0, 0], ["O", "4j", 0.5, 0, 0.1392]], "relaxed_in": "r²SCAN", "starting_structure": "a measured one from the Crystallography Open Database"}, "ground_state": {"method": "r²SCAN", "program": "our DFT code", "energy_above_hull_meV_per_atom": 33, "magnetic_order": "none"}, "notes_on_the_results": {"notes": ["The band edges are HSE06's, by our DFT code, 1.1 eV apart. Aligned by the mean electrostatic potential, HSE06's valence-band top lies 0.74 eV below r²SCAN's, and its conduction-band bottom 0.14 eV above r²SCAN's, whose gap is 0.24 eV with the supercell's settings. Unless it is said below, a deep level stays put while those edges move, so its depth changes by that edge's shift.", "The defect's levels aren't settled, since at a charge of +1 and 0 the whole cell rearranged. Started from the same rearrangement, the perfect supercell falls by 0.14 eV in PBEsol, so at the search's rough settings the crystal itself isn't stable.", "The study goes on without counting those runs of the defect, so none of the numbers below is settled. That leaves no calculated state at a charge of +1, though one there may be stable. It may lie far lower, so any formation energy below may be far too high, and any charge beyond those that were calculated is a guess. As the Fermi level rises through the gap, the defect's charge goes from 0 to −1, then −2. (0/−1) isn't settled: at a charge of 0, a state that holds its hole may be missing. (−1/−2) is shallow: no deeper state of its hole was found, and a hydrogen-like model with a calculated band mass of 0.55 free-electron masses binds it by roughly 0.078 eV. It isn't known whether the defect can turn positive.", "At a charge of −2, its 4 nearest O (at first 2.04 Å away) move about 0.3 Å outwards.", "Formation energy, not settled: 1.51 eV with the Fermi level in mid-gap (2.54 eV or less at the valence-band top and 0.39 eV at the conduction-band bottom), with a chemical potential, counted from the element at 0 K, of −0.59 eV for Pd, in equilibrium with elemental Ag, solid AgPdO₂ from the Materials Project and solid PdO from the Materials Project. By these energies the crystal can't form from O₂ at 1000 K and 1 bar (−1.10 eV for O), so, of the growths that its competing phases allow, the one that needs the least of that gas is taken, whether or not it is the best. These energies put the crystal 33 meV per atom above its competing phases of other formulas, so it is taken as level with them, which narrows the chemical potentials' range or fixes them.", "At a charge of +2, +1 and 0 at least one starting structure didn't settle, or rearranged the whole cell, and is left out. At a charge of 0 or above, the vacancy's holes can bond the anions around it in many ways. So further starting structures brought those anions together, or moved one towards the empty site. The most promising new structures, if any, were also relaxed in r²SCAN, and count where it finds them clearly lower. A still lower one isn't ruled out. This method can miss carriers that trap themselves on low-spin Co in its oxides, so it may miss one on Pd here, and a shallow level may in truth be deep.", "These further numbers aren't settled. Another state at a charge of 0 isn't counted, since the whole cell rearranged. If it is counted, then by r²SCAN's own states, at 0 and −2, the uncounted state at a charge of 0 misses being stable by 0.40 eV. A rearranged cell's energy may include the 0.14 eV that the perfect supercell gains too."], "on_the_method": {"known_error": "This sort of defect wasn't checked systematically, but donors' levels deeper than 0.1 eV were 0.4 eV from measured ones on average, and anion vacancies' 0.6 eV; formation energies were 0.5 eV off for Schottky and Frenkel pairs, nearly all in halides, and a like calculation of neutral oxygen vacancies was 0.8 eV off."}}, "run_times": {"this_property": ["Our DFT code, r²SCAN single point, 2 runs (5 atoms): 4 s (135 k-points) and 8 s (512 k-points) on 4 vCPUs (AMD EPYC).", "Our DFT code, HSE06 single point with band energies (5 atoms, 243 k-points, bands at 6 k-points): 64 s on 16 vCPUs (Intel Xeon).", "Our DFT code, r²SCAN single point with band energies (5 atoms, 384 k-points, bands at 4 k-points): 7 s on 4 vCPUs (AMD EPYC).", "Our DFT code, r²SCAN DFPT Γ-point phonons, permittivity and Born charges with their ground state (5 atoms, 320 k-points, further k-points of its own for the field's response): 39 s on 16 vCPUs (AMD EPYC).", "Our DFT code, r²SCAN DFPT Γ-point phonons with their ground state (5 atoms, 1,296 k-points): 27 s on 16 vCPUs (AMD EPYC).", "pydefect, finite-size charge corrections, 12 runs: 2 to 4 s each on 4 vCPUs (AMD EPYC), summing to 36 s.", "Its runs, timed or not, include those on the perfect crystal, and any on an element, but not those behind its hull of competing phases."]}}